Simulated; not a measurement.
{"material": "amorphous SiO₂/largely crystalline HfO₂ with an oxide layer of 75% Sr and 25% Ho", "family": "dipole layers between amorphous silica and largely crystalline hafnia", "design": {"dopant": "Sr", "codopant": "Ho", "share": 25}, "added_cations_1e14_per_cm2": {"Ho": 1.81, "Sr": 5.44}, "method": "Learned potentials made this structure. NEP89 quenched the two films, and PET-MAD relaxed them, and then, with every mass set to 25 u, melted the middle of the stack at 5000 K, held it at 3200 K for 4.5 ps, cooled it to 1400 K in 9 ps and then to 100 K, and relaxed it. r²SCAN in our DFT code at 500 eV (PAW, Γ point, dipole correction) then relaxed it for up to 12 steps, towards 0.12 eV/Å. Atoms tagged 0 stayed where the potentials put them, and those tagged 2 moved as one body. The undoped stacks' and crystalline oxides' values were calculated beforehand in our DFT code, with the same PAW files. A threshold shift is the vacuum step of a blank, which is the same stack with a layer of HfO₂, less this stack's. The learned potential is poor for open 4f shells, so it melted Y in place of Ho, and only the DFT relaxation tells the two apart. There Ho is trivalent, with its 4f electrons held in the core, so their levels are left out of the gap.", "check_against_measurements": "This method missed its check: for six elements, differences between mean shifts were 0.32 V off, where 0.25 was allowed and predicting no change gives 0.44. That supports a large change's direction, and not its size. The other quantities are unchecked. No measured shift was compared for Ho. Measured with Sr alone, in other stacks: the most negative of five caps of unknown dose (Kirsch et al., Applied Physics Letters, 2008), whose shifts were 0.25 to 0.6 V in size (Sivasubramani et al., VLSI Symposium 2007).", "limits": "There is no silicon channel, gate metal or fixed charge, and the layer was put at the interface by hand. The potentials have no explicit long-range electrostatics. PET-MAD's energies favour large dipoles more than r²SCAN's do, so it probably exaggerates differences between layers. The slab's free faces can set its gap. The melt's height is fixed by an assumed volume for each oxide, which the added thickness mostly repeats.", "note": "This is one small glass. Its step scatters from glass to glass by 0.6 to 1.2 V, depending on the layer, so only the mean of many is a prediction. A state's shares are as our DFT code divides it among the atoms, and another division would give other shares.", "caution": "Some of these results are doubtful; see the notes after them.", "zero_of_the_shifts": "The blank only adds HfO₂ to HfO₂, which should shift nothing, yet its vacuum step lies 0.26 ± 0.05 V from that of the stack with no layer, for an unknown cause. So the zero of these shifts is unsure by about that much, and those from the blank were mostly more negative than the measured ones.", "threshold_shift_of_all_cells_V": {"mean": -0.954, "standard_error": 0.081, "cells": 128, "mean_from_the_stack_with_no_layer": -0.689}, "r2SCAN": {"vacuum_step_hafnia_less_silica_eV": -0.356, "slab_gap_eV": 4.094, "highest_filled_state_shares": {"O": 0.93, "Si": 0.01, "Hf": 0.0, "Ho": 0.02, "Sr": 0.04}, "lowest_empty_state_shares": {"O": 0.4, "Si": 0.0, "Hf": 0.6, "Ho": 0.0, "Sr": 0.0}, "threshold_shift_V": -1.062, "largest_force_left_eV_per_angstrom": 0.097, "dopants": {"Ho": {"effective_coordination_number": 5.43, "oxygen_bond_angstrom": 2.266, "share_of_its_oxygens_on_Si": 0.64, "share_of_its_oxygens_on_Hf": 0.45}, "Sr": {"effective_coordination_number": 5.63, "oxygen_bond_angstrom": 2.542, "share_of_its_oxygens_on_Si": 0.69, "share_of_its_oxygens_on_Hf": 0.35}}, "Si_O_Si_bridges": 42, "oxygens_on_one_Si": 12, "O_O_bonds": 0}, "structure_from_the_learned_potentials": {"cell_angstrom": [10.5, 10.5, 29.0], "elements": "O O O O O O Si O O O O O Si Si O O Si O O Si O O Si Si O O O Si O Si Si O O O O O Si O O O Si O O Si Si Si O Si Si Si Si Si O O Si Si O O O O O Si O O Si O O O O O O O Hf O Hf Hf O Hf Hf Hf O Hf O O O O O O O Hf Hf O Hf Hf O O O O Hf O O O Hf O O O O Hf O O O O O Hf O O O Hf Hf Hf O Hf O O O Hf Hf O O O O O O O O O O Hf Hf O O O Hf O Ho Sr O O O O Ho Sr O Sr Sr Sr Sr O O O O", "tags": "11011101000011110100001111110101011001101010001011111001111110011000000121112121222212212121211121221121211211122111211112222122112212222121112211111111111111111", "positions_angstrom": [[9.238, 3.081, 11.717], [2.726, 10.322, 12.466], [5.738, 10.232, 6.204], [7.058, 8.899, 15.184], [3.922, 3.833, 12.038], [4.344, 0.725, 10.572], [6.43, 6.566, 7.432], [2.054, 5.47, 11.306], [1.25, 0.537, 7.317], [0.655, 1.933, 5.197], [3.642, 8.702, 6.642], [6.142, 5.999, 8.954], [5.27, 3.091, 12.645], [5.202, 6.925, 9.881], [10.077, 1.286, 8.981], [5.356, 9.662, 12.523], [0.728, 7.141, 7.833], [2.262, 1.916, 9.346], [9.621, 7.134, 5.287], [8.644, 1.46, 8.172], [10.139, 5.967, 7.591], [3.02, 0.403, 5.524], [7.786, 10.329, 15.195], [8.925, 10.186, 12.25], [6.868, 1.117, 15.103], [10.211, 3.345, 15.185], [10.15, 6.351, 11.715], [3.561, 5.435, 12.023], [0.461, 9.756, 5.092], [6.45, 8.459, 12.053], [0.999, 1.764, 8.354], [4.654, 6.023, 11.044], [2.16, 6.698, 7.181], [0.894, 7.158, 9.455], [8.146, 0.797, 11.39], [4.944, 6.432, 6.718], [1.363, 0.512, 5.701], [7.859, 2.382, 9.301], [9.293, 7.614, 14.024], [7.773, 0.113, 7.945], [3.212, 0.578, 9.439], [8.379, 9.39, 5.775], [5.748, 3.7, 14.029], [7.14, 9.61, 6.832], [4.124, 10.233, 6.582], [3.674, 7.267, 7.353], [4.612, 1.592, 13.016], [10.28, 2.947, 6.182], [1.049, 6.736, 11.004], [9.619, 6.255, 13.259], [1.583, 9.625, 11.482], [8.022, 2.381, 10.952], [3.499, 6.176, 13.414], [0.056, 8.493, 7.238], [9.87, 8.713, 5.785], [4.28, 0.302, 12.123], [0.054, 10.09, 11.859], [1.678, 8.04, 11.75], [6.543, 2.861, 11.619], [6.205, 7.324, 13.129], [9.046, 5.55, 16.305], [9.252, 5.818, 6.234], [8.962, 2.128, 6.72], [5.984, 8.169, 10.521], [10.38, 4.891, 15.592], [9.746, 4.379, 5.591], [3.961, 7.389, 8.948], [6.796, 8.162, 7.496], [7.65, 5.815, 6.64], [4.055, 0.388, 8.075], [0.745, 3.134, 7.497], [2.125, 9.957, 9.97], [5.242, 6.704, 22.378], [8.868, 4.154, 19.644], [5.131, 0.343, 18.579], [8.555, 5.696, 18.388], [5.242, 2.82, 23.852], [7.066, 8.381, 19.711], [3.492, 4.116, 23.482], [2.607, 9.352, 17.099], [1.742, 2.821, 23.854], [6.993, 9.368, 23.479], [10.492, 0.338, 22.093], [6.992, 2.867, 21.897], [4.512, 10.072, 16.738], [5.245, 8.073, 23.849], [5.242, 0.013, 23.904], [3.218, 9.947, 19.014], [3.49, 2.866, 21.897], [1.899, 5.867, 18.376], [3.492, 9.367, 23.479], [8.674, 6.944, 20.196], [6.99, 4.117, 23.482], [10.481, 2.796, 19.815], [10.152, 1.826, 18.139], [5.107, 4.248, 19.782], [3.492, 0.339, 22.09], [6.875, 9.778, 18.248], [8.74, 6.703, 22.38], [10.496, 8.117, 21.893], [0.831, 8.957, 18.138], [8.676, 1.661, 20.259], [10.492, 9.364, 23.48], [1.752, 1.808, 20.286], [3.493, 5.589, 22.092], [3.537, 4.729, 17.733], [5.182, 1.729, 20.248], [1.742, 6.703, 22.377], [8.936, 9.458, 19.63], [10.447, 6.481, 18.449], [6.866, 1.756, 18.251], [8.743, 8.072, 23.85], [8.742, 0.014, 23.908], [6.884, 3.134, 19.701], [1.844, 0.15, 15.888], [1.172, 5.116, 16.572], [10.493, 2.864, 21.9], [8.538, 0.534, 18.349], [10.457, 8.104, 19.685], [3.469, 3.006, 19.656], [2.479, 7.799, 15.831], [5.243, 1.454, 22.379], [3.493, 8.116, 21.895], [1.742, 5.262, 23.905], [5.242, 5.263, 23.906], [5.278, 5.778, 18.194], [1.742, 1.453, 22.381], [8.744, 2.822, 23.854], [7.075, 7.063, 18.132], [6.895, 4.501, 18.084], [8.738, 5.263, 23.908], [6.991, 5.589, 22.092], [1.817, 7.117, 20.206], [6.996, 8.118, 21.894], [1.742, 8.071, 23.848], [6.995, 0.341, 22.091], [1.743, 0.012, 23.907], [3.727, 8.284, 19.918], [10.491, 4.117, 23.483], [5.372, 9.47, 20.152], [5.344, 6.927, 20.117], [1.579, 4.172, 19.392], [8.744, 1.454, 22.382], [10.49, 5.589, 22.094], [3.256, 5.412, 15.417], [1.166, 3.386, 12.943], [8.885, 10.416, 16.42], [3.807, 1.967, 18.021], [2.746, 3.423, 14.834], [5.327, 6.191, 16.125], [7.299, 6.695, 14.947], [4.585, 8.455, 14.702], [3.528, 7.222, 18.231], [4.705, 1.979, 15.602], [8.102, 2.938, 14.003], [0.142, 9.013, 15.33], [1.488, 2.342, 16.634], [8.896, 0.006, 13.858], [8.013, 8.886, 11.943], [8.358, 5.31, 13.53], [0.388, 5.578, 14.144]]}, "structure_after_r2SCAN": {"cell_angstrom": [10.5, 10.5, 29.0], "elements": "O O O O O O Si O O O O O Si Si O O Si O O Si O O Si Si O O O Si O Si Si O O O O O Si O O O Si O O Si Si Si O Si Si Si Si Si O O Si Si O O O O O Si O O Si O O O O O O O Hf O Hf Hf O Hf Hf Hf O Hf O O O O O O O Hf Hf O Hf Hf O O O O Hf O O O Hf O O O O Hf O O O O O Hf O O O Hf Hf Hf O Hf O O O Hf Hf O O O O O O O O O O Hf Hf O O O Hf O Ho Sr O O O O Ho Sr O Sr Sr Sr Sr O O O O", "tags": "11011101000011110100001111110101011001101010001011111001111110011000000121112121222212212121211121221121211211122111211112222122112212222121112211111111111111111", "positions_angstrom": [[9.274, 3.084, 11.698], [2.786, 10.297, 12.444], [5.738, 10.232, 6.204], [7.135, 8.874, 15.158], [3.963, 3.832, 11.999], [4.367, 0.744, 10.557], [6.43, 6.566, 7.432], [2.08, 5.458, 11.273], [1.25, 0.537, 7.317], [0.655, 1.933, 5.197], [3.642, 8.702, 6.642], [6.142, 5.999, 8.954], [5.303, 3.097, 12.621], [5.209, 6.933, 9.878], [10.081, 1.277, 8.971], [5.428, 9.688, 12.49], [0.728, 7.141, 7.833], [2.264, 1.911, 9.341], [9.621, 7.134, 5.287], [8.644, 1.46, 8.172], [10.139, 5.967, 7.591], [3.02, 0.403, 5.524], [7.833, 10.319, 15.148], [8.977, 10.177, 12.216], [6.894, 1.09, 15.022], [10.259, 3.344, 15.144], [10.166, 6.355, 11.668], [3.58, 5.429, 12.007], [0.461, 9.756, 5.092], [6.501, 8.472, 12.012], [0.999, 1.764, 8.354], [4.672, 6.042, 11.044], [2.16, 6.698, 7.181], [0.908, 7.166, 9.444], [8.207, 0.796, 11.356], [4.944, 6.432, 6.718], [1.363, 0.512, 5.701], [7.876, 2.395, 9.288], [9.319, 7.602, 13.977], [7.773, 0.113, 7.945], [3.225, 0.581, 9.44], [8.379, 9.39, 5.775], [5.785, 3.713, 13.999], [7.14, 9.61, 6.832], [4.124, 10.233, 6.582], [3.674, 7.267, 7.353], [4.638, 1.602, 12.996], [10.28, 2.947, 6.182], [1.077, 6.726, 10.986], [9.636, 6.246, 13.21], [1.63, 9.605, 11.474], [8.056, 2.382, 10.941], [3.514, 6.17, 13.396], [0.056, 8.493, 7.238], [9.87, 8.713, 5.785], [4.33, 0.308, 12.106], [0.105, 10.083, 11.825], [1.725, 8.021, 11.734], [6.576, 2.843, 11.606], [6.256, 7.337, 13.087], [9.084, 5.55, 16.241], [9.252, 5.818, 6.234], [8.962, 2.128, 6.72], [6.002, 8.182, 10.49], [10.422, 4.894, 15.54], [9.746, 4.379, 5.591], [3.961, 7.389, 8.948], [6.796, 8.162, 7.496], [7.65, 5.815, 6.64], [4.055, 0.388, 8.075], [0.745, 3.134, 7.497], [2.161, 9.944, 9.96], [5.293, 6.773, 22.306], [8.92, 4.21, 19.569], [5.167, 0.386, 18.525], [8.598, 5.751, 18.322], [5.292, 2.889, 23.78], [7.115, 8.435, 19.636], [3.542, 4.185, 23.41], [2.663, 9.366, 17.034], [1.793, 2.89, 23.782], [7.044, 9.436, 23.407], [10.543, 0.406, 22.021], [7.042, 2.935, 21.825], [4.555, 10.112, 16.669], [5.295, 8.141, 23.777], [5.292, 0.082, 23.832], [3.266, 9.991, 18.944], [3.541, 2.934, 21.825], [1.936, 5.925, 18.299], [3.543, 9.436, 23.407], [8.724, 6.997, 20.122], [7.04, 4.185, 23.41], [10.53, 2.854, 19.744], [10.193, 1.888, 18.068], [5.154, 4.302, 19.704], [3.543, 0.407, 22.018], [6.916, 9.839, 18.187], [8.791, 6.772, 22.308], [10.546, 8.186, 21.821], [0.881, 8.986, 18.064], [8.72, 1.718, 20.181], [10.543, 9.433, 23.408], [1.802, 1.864, 20.206], [3.544, 5.658, 22.02], [3.577, 4.783, 17.671], [5.23, 1.789, 20.172], [1.792, 6.771, 22.305], [8.986, 9.504, 19.542], [10.486, 6.549, 18.352], [6.915, 1.824, 18.162], [8.793, 8.14, 23.778], [8.792, 0.082, 23.836], [6.933, 3.187, 19.623], [1.855, 0.127, 15.815], [1.218, 5.14, 16.505], [10.544, 2.933, 21.828], [8.58, 0.597, 18.288], [10.505, 8.152, 19.617], [3.51, 3.067, 19.585], [2.522, 7.787, 15.79], [5.294, 1.522, 22.307], [3.544, 8.185, 21.823], [1.792, 5.331, 23.833], [5.292, 5.331, 23.834], [5.32, 5.826, 18.133], [1.793, 1.522, 22.309], [8.794, 2.891, 23.782], [7.123, 7.117, 18.052], [6.942, 4.555, 18.015], [8.789, 5.331, 23.836], [7.041, 5.658, 22.02], [1.863, 7.165, 20.131], [7.046, 8.186, 21.822], [1.792, 8.14, 23.776], [7.045, 0.41, 22.019], [1.794, 0.081, 23.835], [3.775, 8.328, 19.85], [10.542, 4.185, 23.411], [5.416, 9.517, 20.085], [5.396, 6.984, 20.047], [1.615, 4.234, 19.32], [8.795, 1.523, 22.31], [10.54, 5.658, 22.022], [3.301, 5.422, 15.388], [1.199, 3.363, 12.939], [8.925, 10.446, 16.374], [3.848, 2.025, 17.954], [2.794, 3.44, 14.791], [5.361, 6.213, 16.05], [7.329, 6.686, 14.888], [4.656, 8.456, 14.682], [3.579, 7.276, 18.158], [4.764, 2.013, 15.568], [8.132, 2.942, 13.994], [0.15, 8.941, 15.375], [1.54, 2.326, 16.574], [8.946, -0.018, 13.82], [8.063, 8.885, 11.874], [8.366, 5.312, 13.474], [0.405, 5.562, 14.08]]}, "notes_on_the_results": {"known_limit": "Where our DFT code holds a lanthanide's 4f shell in the core, it uses pslibrary's PAW files with an added f projector. That projector was set by agreement with VASP, so a repeat in VASP isn't wholly independent. "}, "run_times": ["melt and quench of 2 cells with the learned potential PET-MAD, 64 runs (161 atoms): 2,515 to 6,656 s each on 4 vCPUs (AMD EPYC, Intel Xeon).", "r²SCAN relaxation in our DFT code, 128 runs (161 atoms): 128 to 1,848 s each on 16 vCPUs (AMD EPYC, Intel Xeon).", "HSE06 single point in our DFT code, 4 runs (161 atoms): 502 to 836 s each on 16 vCPUs (AMD EPYC, Intel Xeon)."]}